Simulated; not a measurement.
{"series": "interstitial H in a stack of In₀.₅Al₀.₅As on In₀.₅Ga₀.₅As(001), by its depth at interface 1, the (001) interface of In₀.₅Ga₀.₅As under In₀.₅Al₀.₅As", "what_changes": "its depth, and with it the local bonds and strain, and the potential of any built-in field, which in a glass is an accident of this small cell", "about": "These values are gathered from the members' own records, and the series may have further members that aren't given here. A pair of members is compared in the methods that have both. The methods disagree on it if two put it in opposite orders, each by more than any stated margin, and it's otherwise too close to tell if one is within that margin. Signs are counted likewise. A percentage is null where the mean size is within the margin. Agreement between methods doesn't show that they're right.", "quantities": [{"quantity": "the formation energy of charge −1, in eV, with atoms exchanged with their elements and the Fermi level at the valence edge of In₀.₅Ga₀.₅As", "methods_and_checks": ["Plane-wave PAW DFT, with waves that fade out about a cutoff of 510 eV and end at 561, the one k-point (¼, ¼, ¼) and 0.01 eV of Gaussian smearing. The meta-GGA r²SCAN and the screened hybrid HSE06 each relaxed all the atoms, at a fixed lattice. Each cell is a periodic stack of 200 to 350 atoms or so, and a charge's images are corrected for in a model of layered dielectrics. Each charge has the lowest form that a search found near that site with the charge kept at the defect. Where a level lies outside the stack's gap, one of its charges is only metastable, and may lie several eV over a form that gives its carrier to the bands. A layer's band edges are calculated apart, in the same functional on a k-mesh, and lined up by the potential at its inner atoms. They are the bulk material's, and lack a thin layer's confinement, though a monolayer's are those of the lone sheet. A crystal's have r²SCAN's shift from spin–orbit coupling, which nothing else has, and a glass's lie in the tails of its bands. Against 10 measured levels of dangling bonds at Si and SiC under SiO₂, HSE06 was 0.58 eV off on average (28% of the gap). That failed our check, as it did no better between like cases than predicting no change. On Si its +1/0 levels were on average 0.31 eV too low (28%), and its 0/−1 levels 0.13 eV too high (12%). On SiC those of a C adatom over a second-layer C, which may not be the measured centre, were 2.01 eV too high (62%). Against 46 measured levels of main-group defects in bulk crystals, placed in the middle of such stacks' channels, HSE06 gave a value for 43, and was 0.13 eV off on average (7% of the gap). That missed our marks, but beat predicting no change between like cases. Against 24 measured levels of transition metals placed likewise, HSE06 was 0.18 eV off on average (13% of the gap). That passed our check. Against 7 measured valence offsets of heterojunctions, HSE06 was 0.12 eV off on average (23% of their size). That missed our marks, but beat predicting no change between like cases. HSE06's isotropic hyperfine couplings were a median of 22% from 9 measured ones. That missed our marks, but beat predicting no change between like cases."], "members": [{"member": "9.4 Å into the In₀.₅Ga₀.₅As from interface 1, the (001) interface of In₀.₅Ga₀.₅As under In₀.₅Al₀.₅As (started beside As54)", "HSE06": 2.11, "HISS": 2.35, "r²SCAN": 1.84}, {"member": "3.6 Å into the In₀.₅Ga₀.₅As from interface 1, the (001) interface of In₀.₅Ga₀.₅As under In₀.₅Al₀.₅As (started beside As86)", "HSE06": 2.12, "HISS": 2.36, "r²SCAN": 1.86}, {"member": "0.6 Å into the In₀.₅Ga₀.₅As from interface 1, the (001) interface of In₀.₅Ga₀.₅As under In₀.₅Al₀.₅As (started beside As98)", "HSE06": 1.92, "HISS": 2.15, "r²SCAN": 1.66}, {"member": "0.5 Å into the In₀.₅Ga₀.₅As from interface 1, the (001) interface of In₀.₅Ga₀.₅As under In₀.₅Al₀.₅As (started beside As117)", "HSE06": 1.92, "HISS": 2.15, "r²SCAN": 1.66}, {"member": "5.1 Å into the In₀.₅Al₀.₅As from interface 1, the (001) interface of In₀.₅Ga₀.₅As under In₀.₅Al₀.₅As (started beside As129)", "HSE06": 1.86, "HISS": 2.12, "r²SCAN": 1.62}, {"member": "5.1 Å into the In₀.₅Al₀.₅As from interface 1, the (001) interface of In₀.₅Ga₀.₅As under In₀.₅Al₀.₅As (started beside As149)", "note": "Its own record counts from the other face of In₀.₅Ga₀.₅As, whose edge differs by +0.00 eV in HSE06.", "HSE06": 1.86, "HISS": 2.12, "r²SCAN": 1.64}], "agreement": {"margin": 0.05, "all methods": {"on_each_member's_sign": {"agree": 6, "disagree": 0}, "on_each_pair's_order": {"agree": 8, "disagree": 0, "too_close_to_tell": 7}}, "HISS against HSE06": {"on_each_member's_sign": {"agree": 6, "disagree": 0}, "on_each_pair's_order": {"agree": 8, "disagree": 0, "too_close_to_tell": 7}, "mean_difference": 0.243, "mean_absolute_difference_as_percent_of_the_mean_size": 12.4, "mean_absolute_difference_in_changes_between_members_as_percent_of_their_mean_size": 11.7}, "r²SCAN against HSE06": {"on_each_member's_sign": {"agree": 6, "disagree": 0}, "on_each_pair's_order": {"agree": 8, "disagree": 0, "too_close_to_tell": 7}, "mean_difference": -0.252, "mean_absolute_difference_as_percent_of_the_mean_size": 12.8, "mean_absolute_difference_in_changes_between_members_as_percent_of_their_mean_size": 15.1}}}, {"quantity": "the level +1/−1, in eV over the valence edge of In₀.₅Ga₀.₅As", "methods_and_checks": ["Plane-wave PAW DFT, with waves that fade out about a cutoff of 510 eV and end at 561, the one k-point (¼, ¼, ¼) and 0.01 eV of Gaussian smearing. The meta-GGA r²SCAN and the screened hybrid HSE06 each relaxed all the atoms, at a fixed lattice. Each cell is a periodic stack of 200 to 350 atoms or so, and a charge's images are corrected for in a model of layered dielectrics. Each charge has the lowest form that a search found near that site with the charge kept at the defect. Where a level lies outside the stack's gap, one of its charges is only metastable, and may lie several eV over a form that gives its carrier to the bands. A layer's band edges are calculated apart, in the same functional on a k-mesh, and lined up by the potential at its inner atoms. They are the bulk material's, and lack a thin layer's confinement, though a monolayer's are those of the lone sheet. A crystal's have r²SCAN's shift from spin–orbit coupling, which nothing else has, and a glass's lie in the tails of its bands. Against 10 measured levels of dangling bonds at Si and SiC under SiO₂, HSE06 was 0.58 eV off on average (28% of the gap). That failed our check, as it did no better between like cases than predicting no change. On Si its +1/0 levels were on average 0.31 eV too low (28%), and its 0/−1 levels 0.13 eV too high (12%). On SiC those of a C adatom over a second-layer C, which may not be the measured centre, were 2.01 eV too high (62%). Against 46 measured levels of main-group defects in bulk crystals, placed in the middle of such stacks' channels, HSE06 gave a value for 43, and was 0.13 eV off on average (7% of the gap). That missed our marks, but beat predicting no change between like cases. Against 24 measured levels of transition metals placed likewise, HSE06 was 0.18 eV off on average (13% of the gap). That passed our check. Against 7 measured valence offsets of heterojunctions, HSE06 was 0.12 eV off on average (23% of their size). That missed our marks, but beat predicting no change between like cases. HSE06's isotropic hyperfine couplings were a median of 22% from 9 measured ones. That missed our marks, but beat predicting no change between like cases."], "members": [{"member": "in charge +1, 9.0 Å into the In₀.₅Ga₀.₅As from interface 1, the (001) interface of In₀.₅Ga₀.₅As under In₀.₅Al₀.₅As; in charge −1, 9.4 Å into the In₀.₅Ga₀.₅As from interface 1, the (001) interface of In₀.₅Ga₀.₅As under In₀.₅Al₀.₅As (started beside As54)", "HSE06": 0.75, "HISS": 0.95, "TASK": 0.69, "r²SCAN": 0.53}, {"member": "in charge +1, 3.1 Å into the In₀.₅Ga₀.₅As from interface 1, the (001) interface of In₀.₅Ga₀.₅As under In₀.₅Al₀.₅As; in charge −1, 3.6 Å into the In₀.₅Ga₀.₅As from interface 1, the (001) interface of In₀.₅Ga₀.₅As under In₀.₅Al₀.₅As (started beside As86)", "HSE06": 0.75, "HISS": 0.95, "TASK": 0.68, "r²SCAN": 0.52}, {"member": "in charge +1, 3.1 Å into the In₀.₅Ga₀.₅As from interface 1, the (001) interface of In₀.₅Ga₀.₅As under In₀.₅Al₀.₅As; in charge −1, 0.6 Å into the In₀.₅Ga₀.₅As from interface 1, the (001) interface of In₀.₅Ga₀.₅As under In₀.₅Al₀.₅As (started beside As98)", "HSE06": 0.65, "HISS": 0.84, "TASK": 0.57, "r²SCAN": 0.42}, {"member": "in charge +1, 3.0 Å into the In₀.₅Al₀.₅As from interface 1, the (001) interface of In₀.₅Ga₀.₅As under In₀.₅Al₀.₅As; in charge −1, 0.5 Å into the In₀.₅Ga₀.₅As from interface 1, the (001) interface of In₀.₅Ga₀.₅As under In₀.₅Al₀.₅As (started beside As117)", "HSE06": 0.59, "HISS": 0.78, "TASK": 0.51, "r²SCAN": 0.37}, {"member": "in charge +1, 3.0 Å into the In₀.₅Al₀.₅As from interface 1, the (001) interface of In₀.₅Ga₀.₅As under In₀.₅Al₀.₅As; in charge −1, 5.1 Å into the In₀.₅Al₀.₅As from interface 1, the (001) interface of In₀.₅Ga₀.₅As under In₀.₅Al₀.₅As (started beside As129)", "HSE06": 0.57, "HISS": 0.76, "TASK": 0.47, "r²SCAN": 0.35}, {"member": "in charge +1, 7.2 Å into the In₀.₅Al₀.₅As from interface 2, the (001) interface of In₀.₅Al₀.₅As under In₀.₅Ga₀.₅As; in charge −1, 5.1 Å into the In₀.₅Al₀.₅As from interface 1, the (001) interface of In₀.₅Ga₀.₅As under In₀.₅Al₀.₅As (started beside As149)", "note": "Its own record counts from the other face of In₀.₅Ga₀.₅As, whose edge differs by +0.00 eV in HSE06.", "HSE06": 0.56, "HISS": 0.76, "TASK": 0.47, "r²SCAN": 0.36}], "agreement": {"margin": 0.05, "HISS against HSE06": {"on_each_member's_sign": {"agree": 6, "disagree": 0}, "on_each_pair's_order": {"agree": 11, "disagree": 0, "too_close_to_tell": 4}, "mean_difference": 0.195, "mean_absolute_difference_as_percent_of_the_mean_size": 30.2, "mean_absolute_difference_in_changes_between_members_as_percent_of_their_mean_size": 5.8}, "TASK against HSE06": {"on_each_member's_sign": {"agree": 6, "disagree": 0}, "on_each_pair's_order": {"agree": 11, "disagree": 0, "too_close_to_tell": 4}, "mean_difference": -0.08, "mean_absolute_difference_as_percent_of_the_mean_size": 12.4, "mean_absolute_difference_in_changes_between_members_as_percent_of_their_mean_size": 16.8}, "r²SCAN against HSE06": {"on_each_member's_sign": {"agree": 6, "disagree": 0}, "on_each_pair's_order": {"agree": 10, "disagree": 0, "too_close_to_tell": 5}, "mean_difference": -0.22, "mean_absolute_difference_as_percent_of_the_mean_size": 34.1, "mean_absolute_difference_in_changes_between_members_as_percent_of_their_mean_size": 11.6}}}, {"quantity": "the level 0/−1, in eV over the valence edge of In₀.₅Ga₀.₅As", "methods_and_checks": ["Plane-wave PAW DFT, with waves that fade out about a cutoff of 510 eV and end at 561, the one k-point (¼, ¼, ¼) and 0.01 eV of Gaussian smearing. The meta-GGA r²SCAN and the screened hybrid HSE06 each relaxed all the atoms, at a fixed lattice. Each cell is a periodic stack of 200 to 350 atoms or so, and a charge's images are corrected for in a model of layered dielectrics. Each charge has the lowest form that a search found near that site with the charge kept at the defect. Where a level lies outside the stack's gap, one of its charges is only metastable, and may lie several eV over a form that gives its carrier to the bands. A layer's band edges are calculated apart, in the same functional on a k-mesh, and lined up by the potential at its inner atoms. They are the bulk material's, and lack a thin layer's confinement, though a monolayer's are those of the lone sheet. A crystal's have r²SCAN's shift from spin–orbit coupling, which nothing else has, and a glass's lie in the tails of its bands. Against 10 measured levels of dangling bonds at Si and SiC under SiO₂, HSE06 was 0.58 eV off on average (28% of the gap). That failed our check, as it did no better between like cases than predicting no change. On Si its +1/0 levels were on average 0.31 eV too low (28%), and its 0/−1 levels 0.13 eV too high (12%). On SiC those of a C adatom over a second-layer C, which may not be the measured centre, were 2.01 eV too high (62%). Against 46 measured levels of main-group defects in bulk crystals, placed in the middle of such stacks' channels, HSE06 gave a value for 43, and was 0.13 eV off on average (7% of the gap). That missed our marks, but beat predicting no change between like cases. Against 24 measured levels of transition metals placed likewise, HSE06 was 0.18 eV off on average (13% of the gap). That passed our check. Against 7 measured valence offsets of heterojunctions, HSE06 was 0.12 eV off on average (23% of their size). That missed our marks, but beat predicting no change between like cases. HSE06's isotropic hyperfine couplings were a median of 22% from 9 measured ones. That missed our marks, but beat predicting no change between like cases."], "members": [{"member": "in charge 0, 8.9 Å into the In₀.₅Ga₀.₅As from interface 1, the (001) interface of In₀.₅Ga₀.₅As under In₀.₅Al₀.₅As; in charge −1, 9.4 Å into the In₀.₅Ga₀.₅As from interface 1, the (001) interface of In₀.₅Ga₀.₅As under In₀.₅Al₀.₅As (started beside As54)", "note": "In HSE06 these two charges are never the lowest together.", "HSE06": 0.42, "HISS": 0.64, "TASK": 0.32, "r²SCAN": 0.25}, {"member": "in charge 0, 3.0 Å into the In₀.₅Ga₀.₅As from interface 1, the (001) interface of In₀.₅Ga₀.₅As under In₀.₅Al₀.₅As; in charge −1, 3.6 Å into the In₀.₅Ga₀.₅As from interface 1, the (001) interface of In₀.₅Ga₀.₅As under In₀.₅Al₀.₅As (started beside As86)", "note": "In HSE06 these two charges are never the lowest together.", "HSE06": 0.43, "HISS": 0.65, "TASK": 0.33, "r²SCAN": 0.26}, {"member": "in charge 0, 3.0 Å into the In₀.₅Ga₀.₅As from interface 1, the (001) interface of In₀.₅Ga₀.₅As under In₀.₅Al₀.₅As; in charge −1, 0.6 Å into the In₀.₅Ga₀.₅As from interface 1, the (001) interface of In₀.₅Ga₀.₅As under In₀.₅Al₀.₅As (started beside As98)", "note": "In HSE06 these two charges are never the lowest together.", "HSE06": 0.23, "HISS": 0.43, "TASK": 0.11, "r²SCAN": 0.06}, {"member": "in charge 0, 2.9 Å into the In₀.₅Al₀.₅As from interface 1, the (001) interface of In₀.₅Ga₀.₅As under In₀.₅Al₀.₅As; in charge −1, 0.5 Å into the In₀.₅Ga₀.₅As from interface 1, the (001) interface of In₀.₅Ga₀.₅As under In₀.₅Al₀.₅As (started beside As117)", "note": "In HSE06 these two charges are never the lowest together.", "HSE06": 0.02, "HISS": 0.24, "TASK": -0.21, "r²SCAN": -0.17}, {"member": "in charge 0, 2.9 Å into the In₀.₅Al₀.₅As from interface 1, the (001) interface of In₀.₅Ga₀.₅As under In₀.₅Al₀.₅As; in charge −1, 5.1 Å into the In₀.₅Al₀.₅As from interface 1, the (001) interface of In₀.₅Ga₀.₅As under In₀.₅Al₀.₅As (started beside As129)", "note": "In HSE06 these two charges are never the lowest together.", "HSE06": -0.03, "HISS": 0.22, "TASK": -0.28, "r²SCAN": -0.21}, {"member": "in charge 0, 7.3 Å into the In₀.₅Al₀.₅As from interface 2, the (001) interface of In₀.₅Al₀.₅As under In₀.₅Ga₀.₅As; in charge −1, 5.1 Å into the In₀.₅Al₀.₅As from interface 1, the (001) interface of In₀.₅Ga₀.₅As under In₀.₅Al₀.₅As (started beside As149)", "note": "In HSE06 these two charges are never the lowest together. Its own record counts from the other face of In₀.₅Ga₀.₅As, whose edge differs by +0.00 eV in HSE06.", "HSE06": -0.06, "HISS": 0.19, "TASK": -0.31, "r²SCAN": -0.22}], "agreement": {"margin": 0.05, "HISS against HSE06": {"on_each_member's_sign": {"agree": 3, "disagree": 1, "too_close_to_tell": 2}, "on_each_pair's_order": {"agree": 11, "disagree": 0, "too_close_to_tell": 4}, "mean_difference": 0.227, "mean_absolute_difference_as_percent_of_the_mean_size": 114.3, "mean_absolute_difference_in_changes_between_members_as_percent_of_their_mean_size": 8.5}, "TASK against HSE06": {"on_each_member's_sign": {"agree": 4, "disagree": 0, "too_close_to_tell": 2}, "on_each_pair's_order": {"agree": 12, "disagree": 0, "too_close_to_tell": 3}, "mean_difference": -0.175, "mean_absolute_difference_as_percent_of_the_mean_size": 88.2, "mean_absolute_difference_in_changes_between_members_as_percent_of_their_mean_size": 32.7}, "r²SCAN against HSE06": {"on_each_member's_sign": {"agree": 4, "disagree": 0, "too_close_to_tell": 2}, "on_each_pair's_order": {"agree": 11, "disagree": 0, "too_close_to_tell": 4}, "mean_difference": -0.173, "mean_absolute_difference_as_percent_of_the_mean_size": 87.4, "mean_absolute_difference_in_changes_between_members_as_percent_of_their_mean_size": 4.5}}}, {"quantity": "the formation energy of charge +1, in eV, with atoms exchanged with their elements and the Fermi level at the valence edge of In₀.₅Ga₀.₅As", "methods_and_checks": ["Plane-wave PAW DFT, with waves that fade out about a cutoff of 510 eV and end at 561, the one k-point (¼, ¼, ¼) and 0.01 eV of Gaussian smearing. The meta-GGA r²SCAN and the screened hybrid HSE06 each relaxed all the atoms, at a fixed lattice. Each cell is a periodic stack of 200 to 350 atoms or so, and a charge's images are corrected for in a model of layered dielectrics. Each charge has the lowest form that a search found near that site with the charge kept at the defect. Where a level lies outside the stack's gap, one of its charges is only metastable, and may lie several eV over a form that gives its carrier to the bands. A layer's band edges are calculated apart, in the same functional on a k-mesh, and lined up by the potential at its inner atoms. They are the bulk material's, and lack a thin layer's confinement, though a monolayer's are those of the lone sheet. A crystal's have r²SCAN's shift from spin–orbit coupling, which nothing else has, and a glass's lie in the tails of its bands. Against 10 measured levels of dangling bonds at Si and SiC under SiO₂, HSE06 was 0.58 eV off on average (28% of the gap). That failed our check, as it did no better between like cases than predicting no change. On Si its +1/0 levels were on average 0.31 eV too low (28%), and its 0/−1 levels 0.13 eV too high (12%). On SiC those of a C adatom over a second-layer C, which may not be the measured centre, were 2.01 eV too high (62%). Against 46 measured levels of main-group defects in bulk crystals, placed in the middle of such stacks' channels, HSE06 gave a value for 43, and was 0.13 eV off on average (7% of the gap). That missed our marks, but beat predicting no change between like cases. Against 24 measured levels of transition metals placed likewise, HSE06 was 0.18 eV off on average (13% of the gap). That passed our check. Against 7 measured valence offsets of heterojunctions, HSE06 was 0.12 eV off on average (23% of their size). That missed our marks, but beat predicting no change between like cases. HSE06's isotropic hyperfine couplings were a median of 22% from 9 measured ones. That missed our marks, but beat predicting no change between like cases."], "members": [{"member": "9.0 Å into the In₀.₅Ga₀.₅As from interface 1, the (001) interface of In₀.₅Ga₀.₅As under In₀.₅Al₀.₅As (started beside As54)", "HSE06": 0.61, "HISS": 0.45, "r²SCAN": 0.79}, {"member": "3.1 Å into the In₀.₅Ga₀.₅As from interface 1, the (001) interface of In₀.₅Ga₀.₅As under In₀.₅Al₀.₅As (started beside As98)", "HSE06": 0.62, "HISS": 0.46, "r²SCAN": 0.81}, {"member": "3.1 Å into the In₀.₅Ga₀.₅As from interface 1, the (001) interface of In₀.₅Ga₀.₅As under In₀.₅Al₀.₅As (started beside As86)", "HSE06": 0.62, "HISS": 0.46, "r²SCAN": 0.81}, {"member": "3.0 Å into the In₀.₅Al₀.₅As from interface 1, the (001) interface of In₀.₅Ga₀.₅As under In₀.₅Al₀.₅As (started beside As117)", "HSE06": 0.73, "HISS": 0.6, "r²SCAN": 0.92}, {"member": "3.0 Å into the In₀.₅Al₀.₅As from interface 1, the (001) interface of In₀.₅Ga₀.₅As under In₀.₅Al₀.₅As (started beside As129)", "HSE06": 0.73, "HISS": 0.6, "r²SCAN": 0.92}, {"member": "7.2 Å into the In₀.₅Al₀.₅As from interface 2, the (001) interface of In₀.₅Al₀.₅As under In₀.₅Ga₀.₅As (started beside As149)", "note": "Its own record counts from the other face of In₀.₅Ga₀.₅As, whose edge differs by +0.00 eV in HSE06.", "HSE06": 0.73, "HISS": 0.6, "r²SCAN": 0.93}], "agreement": {"margin": 0.05, "all methods": {"on_each_member's_sign": {"agree": 6, "disagree": 0}, "on_each_pair's_order": {"agree": 9, "disagree": 0, "too_close_to_tell": 6}}, "HISS against HSE06": {"on_each_member's_sign": {"agree": 6, "disagree": 0}, "on_each_pair's_order": {"agree": 9, "disagree": 0, "too_close_to_tell": 6}, "mean_difference": -0.145, "mean_absolute_difference_as_percent_of_the_mean_size": 21.5, "mean_absolute_difference_in_changes_between_members_as_percent_of_their_mean_size": 26.0}, "r²SCAN against HSE06": {"on_each_member's_sign": {"agree": 6, "disagree": 0}, "on_each_pair's_order": {"agree": 9, "disagree": 0, "too_close_to_tell": 6}, "mean_difference": 0.19, "mean_absolute_difference_as_percent_of_the_mean_size": 28.2, "mean_absolute_difference_in_changes_between_members_as_percent_of_their_mean_size": 9.6}}}, {"quantity": "the level +1/0, in eV over the valence edge of In₀.₅Ga₀.₅As", "methods_and_checks": ["Plane-wave PAW DFT, with waves that fade out about a cutoff of 510 eV and end at 561, the one k-point (¼, ¼, ¼) and 0.01 eV of Gaussian smearing. The meta-GGA r²SCAN and the screened hybrid HSE06 each relaxed all the atoms, at a fixed lattice. Each cell is a periodic stack of 200 to 350 atoms or so, and a charge's images are corrected for in a model of layered dielectrics. Each charge has the lowest form that a search found near that site with the charge kept at the defect. Where a level lies outside the stack's gap, one of its charges is only metastable, and may lie several eV over a form that gives its carrier to the bands. A layer's band edges are calculated apart, in the same functional on a k-mesh, and lined up by the potential at its inner atoms. They are the bulk material's, and lack a thin layer's confinement, though a monolayer's are those of the lone sheet. A crystal's have r²SCAN's shift from spin–orbit coupling, which nothing else has, and a glass's lie in the tails of its bands. Against 10 measured levels of dangling bonds at Si and SiC under SiO₂, HSE06 was 0.58 eV off on average (28% of the gap). That failed our check, as it did no better between like cases than predicting no change. On Si its +1/0 levels were on average 0.31 eV too low (28%), and its 0/−1 levels 0.13 eV too high (12%). On SiC those of a C adatom over a second-layer C, which may not be the measured centre, were 2.01 eV too high (62%). Against 46 measured levels of main-group defects in bulk crystals, placed in the middle of such stacks' channels, HSE06 gave a value for 43, and was 0.13 eV off on average (7% of the gap). That missed our marks, but beat predicting no change between like cases. Against 24 measured levels of transition metals placed likewise, HSE06 was 0.18 eV off on average (13% of the gap). That passed our check. Against 7 measured valence offsets of heterojunctions, HSE06 was 0.12 eV off on average (23% of their size). That missed our marks, but beat predicting no change between like cases. HSE06's isotropic hyperfine couplings were a median of 22% from 9 measured ones. That missed our marks, but beat predicting no change between like cases."], "members": [{"member": "in charge +1, 9.0 Å into the In₀.₅Ga₀.₅As from interface 1, the (001) interface of In₀.₅Ga₀.₅As under In₀.₅Al₀.₅As; in charge 0, 8.9 Å into the In₀.₅Ga₀.₅As from interface 1, the (001) interface of In₀.₅Ga₀.₅As under In₀.₅Al₀.₅As (started beside As54)", "note": "In HSE06 these two charges are never the lowest together.", "HSE06": 1.08, "HISS": 1.27, "TASK": 1.05, "r²SCAN": 0.8}, {"member": "in charge +1, 3.1 Å into the In₀.₅Ga₀.₅As from interface 1, the (001) interface of In₀.₅Ga₀.₅As under In₀.₅Al₀.₅As; in charge 0, 3.0 Å into the In₀.₅Ga₀.₅As from interface 1, the (001) interface of In₀.₅Ga₀.₅As under In₀.₅Al₀.₅As (started beside As86)", "note": "In HSE06 these two charges are never the lowest together.", "HSE06": 1.07, "HISS": 1.25, "TASK": 1.04, "r²SCAN": 0.79}, {"member": "in charge +1, 3.1 Å into the In₀.₅Ga₀.₅As from interface 1, the (001) interface of In₀.₅Ga₀.₅As under In₀.₅Al₀.₅As; in charge 0, 3.0 Å into the In₀.₅Ga₀.₅As from interface 1, the (001) interface of In₀.₅Ga₀.₅As under In₀.₅Al₀.₅As (started beside As98)", "note": "In HSE06 these two charges are never the lowest together.", "HSE06": 1.07, "HISS": 1.25, "TASK": 1.04, "r²SCAN": 0.79}, {"member": "in charge +1, 3.0 Å into the In₀.₅Al₀.₅As from interface 1, the (001) interface of In₀.₅Ga₀.₅As under In₀.₅Al₀.₅As; in charge 0, 2.9 Å into the In₀.₅Al₀.₅As from interface 1, the (001) interface of In₀.₅Ga₀.₅As under In₀.₅Al₀.₅As (started beside As129)", "note": "In HSE06 these two charges are never the lowest together.", "HSE06": 1.17, "HISS": 1.31, "TASK": 1.22, "r²SCAN": 0.91}, {"member": "in charge +1, 3.0 Å into the In₀.₅Al₀.₅As from interface 1, the (001) interface of In₀.₅Ga₀.₅As under In₀.₅Al₀.₅As; in charge 0, 2.9 Å into the In₀.₅Al₀.₅As from interface 1, the (001) interface of In₀.₅Ga₀.₅As under In₀.₅Al₀.₅As (started beside As117)", "note": "In HSE06 these two charges are never the lowest together.", "HSE06": 1.17, "HISS": 1.31, "TASK": 1.22, "r²SCAN": 0.91}, {"member": "in charge +1, 7.2 Å into the In₀.₅Al₀.₅As from interface 2, the (001) interface of In₀.₅Al₀.₅As under In₀.₅Ga₀.₅As; in charge 0, 7.3 Å into the In₀.₅Al₀.₅As from interface 2, the (001) interface of In₀.₅Al₀.₅As under In₀.₅Ga₀.₅As (started beside As149)", "note": "In HSE06 these two charges are never the lowest together. Its own record counts from the other face of In₀.₅Ga₀.₅As, whose edge differs by +0.00 eV in HSE06.", "HSE06": 1.19, "HISS": 1.33, "TASK": 1.26, "r²SCAN": 0.93}], "agreement": {"margin": 0.05, "HISS against HSE06": {"on_each_member's_sign": {"agree": 6, "disagree": 0}, "on_each_pair's_order": {"agree": 7, "disagree": 0, "too_close_to_tell": 8}, "mean_difference": 0.162, "mean_absolute_difference_as_percent_of_the_mean_size": 14.4, "mean_absolute_difference_in_changes_between_members_as_percent_of_their_mean_size": 41.4}, "TASK against HSE06": {"on_each_member's_sign": {"agree": 6, "disagree": 0}, "on_each_pair's_order": {"agree": 9, "disagree": 0, "too_close_to_tell": 6}, "mean_difference": 0.0133, "mean_absolute_difference_as_percent_of_the_mean_size": 3.9, "mean_absolute_difference_in_changes_between_members_as_percent_of_their_mean_size": 82.8}, "r²SCAN against HSE06": {"on_each_member's_sign": {"agree": 6, "disagree": 0}, "on_each_pair's_order": {"agree": 9, "disagree": 0, "too_close_to_tell": 6}, "mean_difference": -0.27, "mean_absolute_difference_as_percent_of_the_mean_size": 24.0, "mean_absolute_difference_in_changes_between_members_as_percent_of_their_mean_size": 18.2}}}, {"quantity": "the formation energy of charge 0, in eV, with atoms exchanged with their elements", "methods_and_checks": ["Plane-wave PAW DFT, with waves that fade out about a cutoff of 510 eV and end at 561, the one k-point (¼, ¼, ¼) and 0.01 eV of Gaussian smearing. The meta-GGA r²SCAN and the screened hybrid HSE06 each relaxed all the atoms, at a fixed lattice. Each cell is a periodic stack of 200 to 350 atoms or so, and a charge's images are corrected for in a model of layered dielectrics. Each charge has the lowest form that a search found near that site with the charge kept at the defect. Where a level lies outside the stack's gap, one of its charges is only metastable, and may lie several eV over a form that gives its carrier to the bands. A layer's band edges are calculated apart, in the same functional on a k-mesh, and lined up by the potential at its inner atoms. They are the bulk material's, and lack a thin layer's confinement, though a monolayer's are those of the lone sheet. A crystal's have r²SCAN's shift from spin–orbit coupling, which nothing else has, and a glass's lie in the tails of its bands. Against 10 measured levels of dangling bonds at Si and SiC under SiO₂, HSE06 was 0.58 eV off on average (28% of the gap). That failed our check, as it did no better between like cases than predicting no change. On Si its +1/0 levels were on average 0.31 eV too low (28%), and its 0/−1 levels 0.13 eV too high (12%). On SiC those of a C adatom over a second-layer C, which may not be the measured centre, were 2.01 eV too high (62%). Against 46 measured levels of main-group defects in bulk crystals, placed in the middle of such stacks' channels, HSE06 gave a value for 43, and was 0.13 eV off on average (7% of the gap). That missed our marks, but beat predicting no change between like cases. Against 24 measured levels of transition metals placed likewise, HSE06 was 0.18 eV off on average (13% of the gap). That passed our check. Against 7 measured valence offsets of heterojunctions, HSE06 was 0.12 eV off on average (23% of their size). That missed our marks, but beat predicting no change between like cases. HSE06's isotropic hyperfine couplings were a median of 22% from 9 measured ones. That missed our marks, but beat predicting no change between like cases."], "members": [{"member": "8.9 Å into the In₀.₅Ga₀.₅As from interface 1, the (001) interface of In₀.₅Ga₀.₅As under In₀.₅Al₀.₅As (started beside As54)", "HSE06": 1.69, "HISS": 1.71, "r²SCAN": 1.59}, {"member": "3.0 Å into the In₀.₅Ga₀.₅As from interface 1, the (001) interface of In₀.₅Ga₀.₅As under In₀.₅Al₀.₅As (started beside As86)", "HSE06": 1.69, "HISS": 1.71, "r²SCAN": 1.6}, {"member": "3.0 Å into the In₀.₅Ga₀.₅As from interface 1, the (001) interface of In₀.₅Ga₀.₅As under In₀.₅Al₀.₅As (started beside As98)", "HSE06": 1.69, "HISS": 1.71, "r²SCAN": 1.6}, {"member": "2.9 Å into the In₀.₅Al₀.₅As from interface 1, the (001) interface of In₀.₅Ga₀.₅As under In₀.₅Al₀.₅As (started beside As129)", "HSE06": 1.89, "HISS": 1.91, "r²SCAN": 1.83}, {"member": "2.9 Å into the In₀.₅Al₀.₅As from interface 1, the (001) interface of In₀.₅Ga₀.₅As under In₀.₅Al₀.₅As (started beside As117)", "HSE06": 1.89, "HISS": 1.91, "r²SCAN": 1.83}, {"member": "7.3 Å into the In₀.₅Al₀.₅As from interface 2, the (001) interface of In₀.₅Al₀.₅As under In₀.₅Ga₀.₅As (started beside As149)", "note": "Its own record counts from the other face of In₀.₅Ga₀.₅As, whose edge differs by +0.00 eV in HSE06.", "HSE06": 1.92, "HISS": 1.93, "r²SCAN": 1.86}], "agreement": {"margin": 0.05, "all methods": {"on_each_member's_sign": {"agree": 6, "disagree": 0}, "on_each_pair's_order": {"agree": 9, "disagree": 0, "too_close_to_tell": 6}}, "HISS against HSE06": {"on_each_member's_sign": {"agree": 6, "disagree": 0}, "on_each_pair's_order": {"agree": 9, "disagree": 0, "too_close_to_tell": 6}, "mean_difference": 0.0183, "mean_absolute_difference_as_percent_of_the_mean_size": 1.0, "mean_absolute_difference_in_changes_between_members_as_percent_of_their_mean_size": 2.6}, "r²SCAN against HSE06": {"on_each_member's_sign": {"agree": 6, "disagree": 0}, "on_each_pair's_order": {"agree": 9, "disagree": 0, "too_close_to_tell": 6}, "mean_difference": -0.0767, "mean_absolute_difference_as_percent_of_the_mean_size": 4.3, "mean_absolute_difference_in_changes_between_members_as_percent_of_their_mean_size": 16.4}}}]}